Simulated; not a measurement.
{"formula": "LaTm3S6", "space_group": "P2_1/m", "property": "refractive index and optical absorption", "method": {"name": "r²SCAN by independent particles, moved to HSE06's gap, without excitons, local fields, phonons or spin–orbit coupling", "program": "our DFT code"}, "notes": ["The 4f electrons of Tm are held in the core, so every transition from or to them is missing, and the real crystal can absorb light below these onsets. r²SCAN misplaces the f levels of La, so the transitions from or to them are unreliable.", "The onsets share the error of HSE06's gap. In our tests on six semiconductors with 4f electrons in the core, HSE06's gap was narrower than the measured one, mostly an edge of absorption, by 0.35 eV on average and by up to 0.6.", "The remaining notes are on the crystal's structure and ground state.", "Tm is calculated as trivalent, with its 4f electrons held in the core, so their moment and levels are left out. Its PAW file is pslibrary's, regenerated with an added f projector that was set by agreement with VASP.", "Tm's empty 4f level may really lie below the conduction band, and narrow the gap.", "The gap in r²SCAN is typically 20 to 30% too narrow, by our tests."], "caution": "Some of these results are doubtful; see the notes after them.", "structure": {"cell": {"a": 10.996, "b": 3.967, "c": 11.255, "beta": 108.93}, "sites": [["La", "2e", 0.0519, 0.25, 0.1965], ["Tm", "2e", 0.1614, 0.25, 0.5885], ["Tm", "2e", 0.4464, 0.25, 0.3338], ["Tm", "2e", 0.6783, 0.25, 0.0009], ["S", "2e", 0.1227, 0.25, 0.9635], ["S", "2e", 0.3921, 0.25, 0.5556], ["S", "2e", 0.478, 0.25, 0.1111], ["S", "2e", 0.7276, 0.25, 0.7693], ["S", "2e", 0.8003, 0.25, 0.2514], ["S", "2e", 0.918, 0.25, 0.5902]], "relaxed_in": "r²SCAN", "starting_structure": "a calculated one from the Materials Project"}, "values": {"refractive_index_at_long_wavelengths": 2.49, "electronic_permittivity": 6.18, "refractive_index_at_589_nm": 2.65, "refractive_index_at_589_nm_by_polarisation": {"at 5° from a": 2.63, "along b": 2.65, "nearly perpendicular to the ab plane": 2.66}, "birefringence_at_long_wavelengths": 0.021, "birefringence_at_589_nm": 0.026, "abbe_number": null, "onset_of_direct_absorption_at_1_per_μm_eV": 2.59, "onset_above_band_gap_eV": 0.78, "onset_of_direct_absorption_at_10_per_μm_eV": 3.74, "direct_absorption_at_589_nm_per_μm": 0.029, "efficiency_of_an_ideal_solar_cell_0.5_μm_thick_by_direct_absorption_percent": 8.3}, "ground_state": {"method": "r²SCAN", "program": "our DFT code", "energy_above_hull_meV_per_atom": 0, "magnetic_order_without_4f_moments": "none"}, "notes_on_the_results": {"notes": ["Every transition is moved up by 0.45 eV, which makes the least direct gap 1.80 eV, as in HSE06. That is also its band gap.", "The transition across r²SCAN's least direct gap, at Γ, is forbidden or nearly so: its Kane energy 2|p|²/m is under 0.01 eV. The first transition at that point whose mean Kane energy is 1 eV or more lies 1.77 eV higher.", "Direct absorption that is under 1 per μm, but can still matter in a thick piece, begins at the least direct gap of 1.80 eV.", "Some polarisation reaches 1 per μm at 2.43 eV, and at 2.70 eV all of them do, a spread of 0.27 eV. The first polarisation lies at 30° from c and the last along b, 90° apart. In between, the strongest absorption falls back to 1.4 per μm, at 2.61 eV.", "Up to 9 eV, the mean ε₂, smoothed, has peaks of 9.0 at 5.8 eV and 8.6 at 7.3 eV.", "Light of 589 nm lies above the direct gap, so the index there is the real part of a complex one, which we haven't tested and which can change fast with the wavelength. The mean index rises by 0.1530 from 656 to 486 nm, for an Abbe number of 10.8, which doesn't count, since the crystal absorbs at or near those wavelengths.", "Sunlight (AM1.5G) offers 19.5 mA/cm² above the band gap of 1.80 eV, of which a film 500 nm thick on a mirror, with no reflection at its front, absorbs 6.1. With only the radiative loss of a perfect absorber with that gap, a film's efficiency would be 8.3%."], "on_the_method": {"known_error": "We have no test with 4f electrons held in the core, and in our tests on 54 other crystals with direct gaps over 1.2 eV, it missed the refractive index measured below the gap by 3% on average."}}, "run_times": {"this_property": ["Our DFT code, HSE06 single point with band energies (20 atoms, 48 k-points, bands at 2 k-points): 6.4 min on 32 vCPUs (AMD EPYC).", "Our DFT code, r²SCAN single point with independent-particle optics, 2 runs (20 atoms, 48 k-points): 40 s (1 k-point for the optics, 84 empty bands) and 20 min (140 empty bands) on 4 vCPUs (AMD EPYC).", "Together these used 4.8 vCPU-hours."]}}